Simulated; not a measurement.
{"formula": "K2Sn(SO4)2", "space_group": "R-3m", "property": "effective masses", "method": {"name": "r²SCAN without spin–orbit coupling or phonons, as the bare bands' conductivity masses, averaged over each edge's carriers at 300 K", "program": "The DFT code and BoltzTraP2 26.3.1", "known_error": "In our tests against HSE06 with spin–orbit coupling, r²SCAN's mean masses were 8% off for the electrons of 12 semiconductors and 13% off for the holes of nine, which were mostly too light."}, "notes": ["A carrier's mass is the harmonic mean over directions.", "The distance to the next band is the least at one k-point, among the states within 0.1 eV of the edge.", "Spin–orbit coupling on its heavy atoms can change the masses markedly.", "Coordinates of k are in the reciprocal axes of the conventional cell.", "The remaining notes are on the crystal's structure and ground state.", "The gap in r²SCAN is typically 20 to 30% too narrow, by our tests."], "structure": {"cell": {"a": 5.473, "c": 20.696}, "sites": [["K", "6c", 0, 0, 0.2014], ["Sn", "3a", 0, 0, 0], ["S", "6c", 0, 0, 0.4007], ["O", "6c", 0, 0, 0.3297], ["O", "18h", 0.1478, 0.8522, 0.5747]], "relaxed_in": "r²SCAN", "starting_structure": "a calculated one, made by putting other elements into a structure from the Materials Project or the Crystallography Open Database and relaxing it with the learned potential PET-OMat"}, "values": {"electron_mass_mₑ": 1.2, "electron_masses_by_direction_mₑ": {"in the ab plane": 1.0, "along c": 1.7}, "electron_density_of_states_mass_mₑ": 2.5, "effective_density_of_conduction_states_at_300_K_per_cm3": 9.7e+19, "conduction_bottom_at": "zone-boundary point k = (0.5, 0, 0.5)", "distance_to_the_next_conduction_band_eV": 0.9, "hole_mass_mₑ": 2.3, "hole_masses_by_direction_mₑ": {"in the ab plane": 1.6, "along c": 18}, "hole_density_of_states_mass_mₑ": 7.4, "effective_density_of_valence_states_at_300_K_per_cm3": 5e+20, "valence_top_at": "near k = (0.34, 0.34, 0)", "distance_to_the_next_valence_band_eV": 0.83}, "ground_state": {"method": "r²SCAN", "program": "dft", "energy_above_hull_meV_per_atom": 38, "magnetic_order": "none"}, "run_times": {"this_property": ["r²SCAN single point with band energies, 2 runs (13 atoms, 108 k-points): 7 s (bands at 1 k-point) and 16 s (bands at 40 k-points) on 4 vCPUs (Intel Xeon).", "r²SCAN single point with band energies, 4 runs (13 atoms, 108 k-points): from 4 s (bands at 208 k-points) to 12 s (bands at 265 k-points) on 16 vCPUs, summing to 37 s.", "BoltzTraP2, band interpolation and Boltzmann transport (13 atoms, 2 bands, 473 irreducible k-points): 3 s on 4 vCPUs (Intel Xeon).", "Together these used 12 vCPU-minutes."]}}